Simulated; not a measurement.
{"formula": "CsSbSe2", "space_group": "P2_1/c", "property": "relaxed structure and ground state", "method": {"name": "PBE0", "program": "dft", "in_general": "The crystal is relaxed with density functional theory in a plane-wave PAW code, using PBE0, a hybrid functional with a quarter of exact exchange, with spin. DFT starts from a learned potential's guess (PET-MAD or PET-OMat) where that lies near the starting structure, and from the starting structure too where the guess goes far. A few collinear magnetic orders are tried wherever a moment survives, and the relaxation keeps the starting symmetry unless such an order lowers it. All this is at 0 K, for perfectly ordered crystals, without zero-point energy, spin–orbit coupling, a Hubbard U or long-range dispersion forces. Here r²SCAN relaxes each crystal first and searches its magnetic orders. PBE0 then relaxes it again on a coarser k-mesh, and its energy is corrected to the usual mesh by the change that r²SCAN shows between the two. In HSE06, where we tested it, that leaves an error of about 2 meV per atom in an insulator, and up to 20 in a metal. Where both functionals give a crystal no moments and a gap of over 0.15 eV, and r²SCAN shows that the coarser mesh displaces its structure, that is corrected in the same way.", "caveats": ["Here k is in the reciprocal axes of the conventional cell. PBE0 is meant for wide gaps. In our tests, those that it put under 5 eV were 0.5 eV too wide on average, though ZnO's and AgCl's were a little too narrow."]}, "structure": {"cell": {"a": 7.97, "b": 10.379, "c": 7.402, "beta": 101.49}, "sites": [["Cs", "4e", 0.1547, 0.5627, 0.2833], ["Sb", "4e", 0.406, 0.1626, 0.3521], ["Se", "4e", 0.191, 0.2478, 0.5436], ["Se", "4e", 0.3136, 0.5686, 0.8022]], "relaxed_in": "PBE0", "starting_structure": "a measured one from the Crystallography Open Database", "before_relaxation": {"space_group": "P2_1/c", "cell": {"a": 15.47, "b": 10.161, "c": 7.422, "beta": 102.07}, "sites": [["Cs", "4e", 0.1638, 0.061, 0.2057], ["Cs", "4e", 0.3268, 0.5705, 0.2808], ["Sb", "4e", 0.0443, 0.6689, 0.1373], ["Sb", "4e", 0.4498, 0.1643, 0.3532], ["Se", "4e", 0.0854, 0.0627, 0.7108], ["Se", "4e", 0.1523, 0.7426, 0.9416], ["Se", "4e", 0.3315, 0.2482, 0.0303], ["Se", "4e", 0.4061, 0.5771, 0.8084]]}}, "values": {"volume_Å3_per_atom": 37.51, "density_g_per_cm3": 4.57, "formation_energy_eV_per_atom": -0.795, "band_gap_eV": 2.65, "least_direct_gap_eV": 2.83, "magnetic_order": "none"}, "measured": ["Measured at an unlisted temperature: a = 15.470 Å, b = 10.161 Å, c = 7.422 Å and β = 102.07° (Doklady Akademii Nauk SSSR 252, 872, 1980; COD 1540205). The relaxed volume is 5.2% larger. The relaxed crystal is more symmetric than the measured one: its cell's shape differs by strains of up to 2.0%, and its atoms are displaced by up to 0.22 Å. The measured crystal has twice as many atoms in its primitive cell."], "notes_on_the_results": {"notes": ["Relaxed CsSbSe₂: space group P2_1/c, 16 atoms in the primitive cell, 37.51 Å³ per atom, 4.57 g/cm³", "The crystal began in space group P2_1/c with 32 atoms in the primitive cell, and ended within 0.03 Å of this higher symmetry.", "Neighbours: Cs has 8 Se at 3.72 to 4.02 Å and 1 Sb at 3.97 Å [1 more Se at 4.61 Å]. Sb has 4 Se (3 at 2.52 to 2.73 and 1 at 3.20 Å) [SbSe₄, with angles of 88 to 175°]. Se1 has 2 Sb at 2.59 and 2.73 Å (102° apart) and 4 Cs (1 at 3.72, 1 at 3.78 and 2 at 3.81 Å). Se2 has 2 Sb at 2.52 and 3.20 Å (92° apart) and 4 Cs at 3.80 to 4.02 Å.", "DFT ends in this structure both from the starting structure and from a learned potential's guess. Those two relaxations were in r²SCAN, from whose result PBE0 went on.", "Formation energy: −0.795 eV per atom, from bcc Cs (space group Im-3m), rhombohedral Sb (space group R-3m) and trigonal Se (space group P3_121).", "Magnetism: no moments.", "r²SCAN had relaxed the crystal to 36.90 Å³ per atom.", "The first relaxation, in r²SCAN, raised the starting structure's symmetry, so PBE0 began with the higher symmetry.", "Band gap (PBE0): 2.65 eV, indirect, from a point near k = (0.1, 0, 0.32) to the zone-boundary point k = (0.5, 0, 0). The least direct gap is 2.83 eV, at the zone-boundary point k = (0.5, 0, 0). On this structure r²SCAN's gap is 1.65 eV, and its least direct gap is 1.78 eV. Here k is in the reciprocal axes of the conventional cell. PBE0 is meant for wide gaps. In our tests, those that it put under 5 eV were 0.5 eV too wide on average, though ZnO's and AgCl's were a little too narrow."]}, "run_times": {"this_calculation": ["The learned potential PET-MAD, first guess at the structure, which DFT may not use (32 atoms): 12 s on 4 vCPUs (AMD EPYC).", "r²SCAN single point, 4 runs: from 14 s (16 atoms, 72 k-points) to 33 s (32 atoms, 36 k-points) on 16 vCPUs, summing to 85 s.", "r²SCAN single point (32 atoms, 4 k-points): 12 s on 4 vCPUs (AMD EPYC).", "r²SCAN relaxation, 4 runs (32 atoms): from 16 s (6 k-points, 6 steps) to 66 s (12 k-points, 11 steps) on 16 vCPUs, summing to 2.1 min.", "PBE0 relaxation (32 atoms, 4 k-points, 9 steps): 2.8 min on 32 vCPUs (Intel Xeon).", "r²SCAN single point with band energies, 2 runs (16 atoms, 16 k-points): 12 s (bands at 49 k-points) and 14 s (bands at 64 k-points) on 16 vCPUs (AMD EPYC).", "r²SCAN single point with band energies (16 atoms, 16 k-points, bands at 15 k-points): 12 s on 4 vCPUs (AMD EPYC).", "PBE0 single point with band energies (16 atoms, 20 k-points, bands at 3 k-points): 52 s on 32 vCPUs (AMD EPYC).", "Together these used 3.0 vCPU-hours."]}}